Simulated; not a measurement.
{"formula": "Sc4Ag3Al", "space_group": "P4/mmm", "property": "optical response and colour of a metal", "method": {"name": "r²SCAN", "program": "dft", "known_error": "In our tests on 21 metals, its reflectance near 633 nm missed the measured one by 4 percentage points in the median, but by 19 to 28 in copper, TiN and AuAl₂, and in an earlier test by 38 in VN."}, "notes": ["The spectrum is that of independent particles, without local fields or spin–orbit coupling. The free electrons' damping isn't calculated, but taken as 0.1 eV. The transitions between bands are smeared by 0.1 eV, and their lifetimes, which would smooth peaks and dips, are left out.", "A reflectance is a flat surface's at normal incidence, and the colour is that of its mirror reflection in daylight. They and ε are means over polarisations. The film is free-standing and has that mean ε, and the sunlight is AM1.5G. The sphere is far smaller than the wavelength, and a value for a range is a mean over photon energy.", "r²SCAN puts the filled d bands of Ag too high, so any transitions from them begin too low, in a true metal by some tenths of an eV.", "The lowest plasmon is taken as the first energy at which ε₁ rises through zero with an ε₂ under 2, or under 5 if that zero is sharp. The strongest peak of energy loss can lie far higher. Over 8 eV ε₁ often grazes zero, so the plasmon can be many eV wide, and another zero could have counted. Its energy hasn't been tested against measurement."], "structure": {"cell": {"a": 3.416, "c": 13.573}, "sites": [["Sc", "2g", 0, 0, 0.1253], ["Sc", "2g", 0, 0, 0.3752], ["Ag", "1c", 0.5, 0.5, 0], ["Ag", "2h", 0.5, 0.5, 0.2539], ["Al", "1d", 0.5, 0.5, 0.5]], "relaxed_in": "r²SCAN", "starting_structure": "a calculated one from the Alexandria database"}, "values": {"unscreened_plasma_energy_of_free_electrons_eV": 3.98, "least_unscreened_plasma_energy_over_polarisations_eV": 2.85, "polarisation_of_plasmon_and_onset": "across c", "lowest_plasmon_eV": 11.81, "interband_onset_eV": null, "reflectance_percent": {"450 nm": 44, "550 nm": 45, "633 nm": 52, "650 nm": 54}, "permittivity_at_633_nm": {"ε1": -3.5, "ε2": 12}, "interband_ε2": {"0.5 eV": 81, "0.75 eV": 26, "1 eV": 18, "1.25 eV": 16, "1.5 eV": 18, "2 eV": 12, "3 eV": 8.5, "5 eV": 6.7}, "plasmonic_quality_−ε1/ε2_at_633_nm": 0.29, "colour_CIELAB": {"L*": 74, "a*": 4, "b*": 3, "C*": 5}, "sunlight_absorbed_by_an_opaque_piece_percent": 44, "daylight_through_a_10_nm_film_percent": 38, "width_of_hyperbolic_range_eV": 0.0, "absorption_of_a_small_sphere_in_water_um2_per_um3": {"400 to 700 nm": 24, "700 to 1350 nm": 7.8}, "mean_interband_ε2_from_800_to_2500_nm": 25}, "ground_state": {"method": "r²SCAN", "program": "dft", "energy_above_hull_meV_per_atom": 1, "magnetic_order": "none"}, "notes_on_the_results": {"notes": ["The DFT code found the electrons' ground state again for the spectrum, with its own PAW datasets, at the structure that an earlier build had relaxed. The spectrum's ε₁ includes, at each photon energy, the part from the empty bands above those that are summed, and from the atoms' cores where their datasets allow that.", "The free electrons' plasma energy is 3.98 eV (4.4 across c and 2.9 along c). The plasmon is given for light polarised across c, where the crystal conducts best. That polarisation's ε₁ first rises through zero at 3.35 eV, but with an ε₂ of 7.0 that is too damped to count as a plasmon. The lowest zero that is sharp, or has little loss, is the plasmon at 11.81 eV.", "Up to 8 eV, the mean ε₂ of the transitions between bands has a local peak of 10 at 6.3 eV. For light polarised across c, the ε₂ of the transitions between bands is already over 1 at 0.3 eV, the lowest energy that is looked at, so no onset is given. A clear window, in which it stays under 1 just above the plasmon, is looked for only where the plasmon lies under 5 eV.", "The absorption of a small sphere of it in water has no strong, clear peak between 0.5 and 5 eV. The sphere's plasmon needs ε₁ near −3.5 and a small ε₂.", "From 2.80 eV to 3.32 eV, ε₁ is negative for one polarisation and positive for another, and that is the widest of several such stretches. But to count as hyperbolic it has to be larger in size than ε₂ in both, and no such range is 0.05 eV wide. Within that stretch it comes nearest at 3.16 eV, where ε is −1.1 + 7.4i across c and 0.63 + 8.4i along c."]}, "run_times": {"this_property": ["r²SCAN single point with independent-particle optics (8 atoms, 392 k-points, 69 empty bands, k·p interpolation between the k-points): 18 s on 16 vCPUs (Intel Xeon)."]}}